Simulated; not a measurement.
{"material": "ZnO with Ca on 25% of the cation sites, as a (0001) film at 0% biaxial strain", "wanted": "its permittivity, stiffness and piezoelectric constants", "series": ["ZnO with 12 X on cation sites, in a cell of 48 formula units, as a film at 0% strain: the element X changes", "ZnO with n Ca on cation sites, in a cell of 48 formula units, as a film at 0% strain: the number n changes", "ZnO with 12 Ca on cation sites, in a cell of 48 formula units, as a film: the strain changes"], "method": "Plane-wave PAW DFT in our DFT code, at 0 K, in a neutral periodic cell of 48 formula units, Zn36Ca12O48, with a smooth cutoff centred at 570 eV (510 in HSE06). Structures were searched with the learned potential PET-MAD, and relaxed on the forces of r²SCAN+rVV10. The cations are in one fixed quasi-random arrangement. The film is a bulk cell with no surfaces, whose plane is held at this strain from the same composition's stress-free wurtzite phase (positive is tensile). Its height is free. Values in r²SCAN, PBEsol and LDA are each relaxed again in that functional, on its own lattice. Gaps are between the last filled and the first empty level on four k-points that include Γ, after a search for lower electronic states, and HSE06's are on the r²SCAN+rVV10 structures. Optical permittivities and Born charges are by perturbation theory, on k-points that our DFT code refines. The ions' harmonic response, the stiffness and the Berry phases are by finite differences on a shifted 2×2×2 k-mesh.", "definitions": "Permittivities are relative and at fixed strain, stiffnesses are at fixed field, and piezoelectric constants are the proper ones. All are those of one domain, with no part from moving walls, hopping defects or a change of phase. Axis 3 is c, from a cation to the anion that it bonds along c, and the tensors are averaged about it. d33f = e33/C33 and e31f = e31 − e33·C13/C33 are a clamped film's, kt² = e33²/(e33² + ε₀·ε33·C33), and the sound speed is the longitudinal one at open circuit. Stiffnesses are the slopes of the stress in the strained state, and C13 is that of σ3. The effective polar frequency is that at which one vibration with all the Born charges' strength would give the ions' part of the permittivity. The shifts are means along axis 3, for a field or a strain along it, and linearity is tested only there. Coordinations are Hoppe's effective ones.", "known_errors": ["Mean errors of r²SCAN+rVV10 against measurements at room temperature, with marks that were set beforehand: undoped wurtzites' stiffness, 5% on 15 values (mark 10%); undoped wurtzites' piezoelectric constants, 17% on 6 values (mark 20%); undoped wurtzites' static permittivity, 8% on 5 values (mark 15%); d33 in wurtzite alloys other than AlScN, 57% on 4 values (mark 30%), which misses; their gain in d33, 37% on 6 changes with doping (mark 50%); wurtzites' optical permittivity, 12% on 11 values (mark 10%) and 37% on 5 changes with doping (mark 50%), which misses.", "For ZnO and its alloys alone, the sizes were off by these amounts: static permittivity +12 to +18% (2 values); constants e +9 to +43% (3 values); constants d +71 to +122% (2 values); stiffness −19 to +14% (5 values); optical permittivity +13 to +20% (7 values).", "Most alloys' measured values are films' or resonators', and laboratories differ by up to about half, so that error may not all be the method's. Strained films, GaN's piezoelectric constants and hosts other than AlN, GaN and ZnO weren't checked against measurements.", "Against denser k-meshes, in three alloys, the semilocal permittivities, stiffnesses and e33 moved by 0.2% at most, and the shears' e by under 2%.", "In 8 polar cells VASP, along our DFT code's patterns of shifts, differed on average by 12.6% in the ions' part of ε33, 1.2% in e33 and 0.3% in C33.", "In 12 nitride alloys, the standard deviation between two or three quasi-random arrangements was 0 to 8% in e33, 1 to 12% in d33f and 0 to 5% in ε33."], "phases": {"wurtzite": {"static_permittivity_33": {"r²SCAN+rVV10": 10.34, "r²SCAN": 10.42, "PBEsol": 11.02, "LDA": 10.49}, "static_permittivity_11": {"r²SCAN+rVV10": 8.33, "r²SCAN": 8.42, "PBEsol": 9.07, "LDA": 8.59}, "optical_permittivity_33": {"r²SCAN+rVV10": 3.95, "r²SCAN": 3.92, "PBEsol": 4.43, "LDA": 4.36}, "optical_permittivity_11": {"r²SCAN+rVV10": 3.94, "r²SCAN": 3.9, "PBEsol": 4.38, "LDA": 4.32}, "e33_C_per_m2": {"r²SCAN+rVV10": 1.82, "r²SCAN": 1.76, "PBEsol": 1.71, "LDA": 1.84}, "e31_C_per_m2": {"r²SCAN+rVV10": -0.64, "r²SCAN": -0.62, "PBEsol": -0.61, "LDA": -0.65}, "e15_C_per_m2": {"r²SCAN+rVV10": -0.45, "r²SCAN": -0.43, "PBEsol": -0.42, "LDA": -0.45}, "d33f_pm_per_V": {"r²SCAN+rVV10": 13.4, "r²SCAN": 12.88, "PBEsol": 12.79, "LDA": 12.85}, "e31f_C_per_m2": {"r²SCAN+rVV10": -2.01, "r²SCAN": -1.91, "PBEsol": -1.86, "LDA": -2.04}, "thickness_coupling_kt2_percent": {"r²SCAN+rVV10": 21.1, "r²SCAN": 19.7, "PBEsol": 18.3, "LDA": 20.2}, "C33_GPa": {"r²SCAN+rVV10": 136, "r²SCAN": 136, "PBEsol": 134, "LDA": 143}, "C11_GPa": {"r²SCAN+rVV10": 172, "r²SCAN": 172, "PBEsol": 168, "LDA": 182}, "C12_GPa": {"r²SCAN+rVV10": 116, "r²SCAN": 112, "PBEsol": 109, "LDA": 121}, "C13_GPa": {"r²SCAN+rVV10": 102, "r²SCAN": 100, "PBEsol": 97, "LDA": 109}, "C44_GPa": {"r²SCAN+rVV10": 34, "r²SCAN": 35, "PBEsol": 33, "LDA": 35}, "sound_speed_along_c_km_per_s": {"r²SCAN+rVV10": 5.95, "r²SCAN": 5.93, "PBEsol": 5.81, "LDA": 5.96}, "gap_eV": {"r²SCAN+rVV10": 1.88, "r²SCAN": 1.92, "PBEsol": 1.43, "LDA": 1.52, "HSE06": 3.15}, "lattice_constants_A": {"r²SCAN+rVV10": [3.37, 5.202], "r²SCAN": [3.378, 5.23], "PBEsol": [3.365, 5.239], "LDA": [3.324, 5.163]}, "what_explains_them_in_r²SCAN+rVV10": {"c_over_a": 1.543, "mean_u": 0.3941, "least_and_most_buckling_of_a_column_A": [0.26, 0.65], "volume_per_cation_site_A3": 25.59, "density_g_per_cm3": 4.871, "by_element": {"Zn": {"coordination": 4.0, "bond_A": 1.978, "bader_charge_e": 1.27, "born_charge_11_33_e": [2.05, 2.05], "shift_against_O_pm_per_MV_per_cm": 0.35, "shift_against_O_pm_per_percent_of_strain": 1.22}, "Ca": {"coordination": 4.1, "bond_A": 2.221, "bader_charge_e": 1.54, "born_charge_11_33_e": [2.25, 2.35], "shift_against_O_pm_per_MV_per_cm": 0.62, "shift_against_O_pm_per_percent_of_strain": 3.2}, "O": {"coordination": 3.7, "bond_A": 2.011, "bader_charge_e": -1.34, "born_charge_11_33_e": [-2.1, -2.13]}}, "mean_stress_in_the_plane_GPa": 0.0, "effective_polar_frequency_11_33_per_cm": [395, 332], "ions'_part_of_the_permittivity_33": {"linear": 6.39, "between fields of ±1 MV/cm": 6.39}, "with_the_ions_clamped": {"e33_C_per_m2": -0.54, "C33_GPa": 250}, "ions'_part_of_e33_C_per_m2": {"linear": 2.37, "between strains of ±0.5%": 2.37}}}}, "changes": {"from": "ZnO with Ca on 25% of the cation sites, stress-free", "the wurtzite phase's static permittivity along c": {"r²SCAN+rVV10": 0.0, "r²SCAN": 0.0, "PBEsol": 0.0, "LDA": -0.01, "methods_agree_on_the_sign": "too close to tell"}, "the wurtzite phase's e33, in C/m²": {"r²SCAN+rVV10": -0.01, "r²SCAN": 0.0, "PBEsol": -0.01, "LDA": 0.0, "methods_agree_on_the_sign": "too close to tell"}, "the wurtzite phase's d33 with its plane clamped, in pm/V": {"r²SCAN+rVV10": -0.02, "r²SCAN": -0.01, "PBEsol": -0.06, "LDA": 0.0, "methods_agree_on_the_sign": "too close to tell"}, "the wurtzite phase's thickness coupling kt², in %": {"r²SCAN+rVV10": 0.0, "r²SCAN": 0.0, "PBEsol": -0.1, "LDA": 0.0, "methods_agree_on_the_sign": "too close to tell"}, "the wurtzite phase's C33, in GPa": {"r²SCAN+rVV10": 0, "r²SCAN": 0, "PBEsol": 0, "LDA": 0, "methods_agree_on_the_sign": "too close to tell"}}, "r²SCAN+rVV10_structure_of_the_wurtzite_phase": {"cell_A": [[10.111, 0.0, 0.0], [0.0, 11.676, 0.0], [0.0, 0.0, 10.404]], "fractional_positions": {"Zn": "0.0021 0.0080 0.9982; 0.1648 0.2508 0.0015; 0.9991 0.1639 0.2515; 0.1621 0.4114 0.2412; 0.9889 0.0031 0.5014; 0.1465 0.2544 0.5021; 0.9915 0.1701 0.7529; 0.1599 0.4161 0.7556; 0.0017 0.4963 0.9956; 0.0021 0.6740 0.2555; 0.1506 0.9218 0.2605; 0.9913 0.4972 0.5049; 0.1515 0.7518 0.5102; 0.9837 0.6599 0.7400; 0.1581 0.9225 0.7436; 0.3265 0.1782 0.2714; 0.5102 0.4077 0.2687; 0.5121 0.2442 0.4989; 0.3340 0.4963 0.0109; 0.4958 0.7491 0.9945; 0.5118 0.9244 0.2614; 0.5106 0.7478 0.5062; 0.5049 0.9120 0.7432; 0.8371 0.2462 0.9991; 0.6737 0.1577 0.2633; 0.6780 0.9954 0.5111; 0.8334 0.2503 0.5066; 0.6771 0.1623 0.7471; 0.8417 0.4157 0.7589; 0.6661 0.5028 0.9953; 0.8355 0.7464 0.9987; 0.8397 0.9207 0.2527; 0.6835 0.5047 0.5088; 0.8316 0.7503 0.4984; 0.6803 0.6726 0.7582; 0.8473 0.9132 0.7456", "Ca": "0.1371 0.7552 0.9818; 0.3329 0.0002 0.0227; 0.5084 0.2626 0.0149; 0.3327 0.9923 0.4775; 0.3233 0.1613 0.7369; 0.5114 0.4176 0.7290; 0.3247 0.6749 0.2385; 0.3216 0.4927 0.4772; 0.3312 0.6695 0.7451; 0.6811 0.9897 0.9861; 0.8439 0.4121 0.2400; 0.6669 0.6727 0.2360", "O": "0.9985 0.0051 0.1902; 0.1631 0.2461 0.1958; 0.9920 0.1641 0.4423; 0.1333 0.4074 0.4285; 0.9975 0.0097 0.6909; 0.1407 0.2594 0.6907; 0.0013 0.1709 0.9443; 0.1683 0.4166 0.9503; 0.0218 0.5169 0.1841; 0.1472 0.7688 0.1936; 0.9950 0.6616 0.4469; 0.1377 0.9089 0.4477; 0.9997 0.4978 0.6947; 0.1401 0.7565 0.7042; 0.9694 0.6466 0.9276; 0.1581 0.9357 0.9309; 0.3303 0.0059 0.2437; 0.5033 0.2412 0.2299; 0.3263 0.1884 0.4642; 0.5234 0.4126 0.4623; 0.3336 0.9754 0.6908; 0.5168 0.2337 0.6883; 0.3275 0.1773 0.9510; 0.4984 0.4379 0.9408; 0.3394 0.4804 0.2136; 0.4955 0.7761 0.1824; 0.3293 0.6865 0.4634; 0.5274 0.9072 0.4481; 0.3150 0.4898 0.6878; 0.5224 0.7491 0.6949; 0.3311 0.6610 0.9703; 0.4961 0.9047 0.9312; 0.6725 0.9993 0.2015; 0.8323 0.2298 0.1894; 0.6755 0.1584 0.4536; 0.8325 0.4119 0.4529; 0.6770 0.9948 0.7050; 0.8330 0.2548 0.6970; 0.6803 0.1717 0.9355; 0.8330 0.4131 0.9557; 0.6531 0.4887 0.1855; 0.8510 0.7619 0.1878; 0.6705 0.6634 0.4491; 0.8344 0.9132 0.4434; 0.6971 0.5141 0.6993; 0.8338 0.7548 0.6875; 0.6665 0.6700 0.9549; 0.8654 0.9016 0.9344"}}, "run_times": ["one phase's search with PET-MAD, and its r²SCAN+rVV10 relaxations in our DFT code, 2 runs (96 atoms): 131 to 190 s each on 8 vCPUs (AMD EPYC, Intel Xeon).", "one phase's r²SCAN+rVV10 relaxations in our DFT code as a clamped film, with starts and steps from PET-MAD (96 atoms): 171 s on 8 vCPUs (Intel Xeon).", "r²SCAN+rVV10 relaxations and responses to fields and strains, for 1 phase, in our DFT code (96 atoms): 110 s on one H100.", "the phases relaxed again in r²SCAN, in our DFT code, with steps from PET-MAD (96 atoms): 170 s on 8 vCPUs (AMD EPYC).", "r²SCAN relaxations and responses to fields and strains, for 1 phase, in our DFT code (96 atoms): 75 s on one H100.", "the phases relaxed again in PBEsol, in our DFT code, with steps from PET-MAD (96 atoms): 258 s on 8 vCPUs (Intel Xeon).", "PBEsol relaxations and responses to fields and strains, for 1 phase, in our DFT code (96 atoms): 67 s on one H100.", "the phases relaxed again in LDA, in our DFT code, with steps from PET-MAD (96 atoms): 238 s on 8 vCPUs (Intel Xeon).", "LDA relaxations and responses to fields and strains, for 1 phase, in our DFT code (96 atoms): 61 s on one H100.", "HSE06 single points in our DFT code, with a search for lower electronic states (96 atoms): 12 s on one H100."]}